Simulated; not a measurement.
{"formula": "Cs3LiTi7O16", "space_group": "P1", "property": "doping limits", "method": {"name": "r²SCAN supercells of the charged native defects, at one k-point, corrected for their size, and set against HSE06's band edges", "program": "VASP 6.6.1, with our DFT code for the band edges and the permittivity, and pydefect 0.10.1 for the correction", "known_error": "Where two crystals' limits differed by 0.75 eV or more, the one with the lower value had reached the higher measured carrier density in 26 of 26 p-type pairs, mostly against three oxides, and 36 of 47 n-type ones, and in wide gaps the limits can be too hopeful by 0.7 eV or more."}, "notes": ["A limit is the Fermi level at which the first of these native defects costs nothing, and says nothing of whether a dopant dissolves or is shallow.", "Aligned by the mean electrostatic potential, HSE06's valence-band top lies 0.68 eV below r²SCAN's, and its conduction-band bottom 0.56 eV above r²SCAN's, whose gap is 3.32 eV with the supercell's settings. HSE06 can make a gap this wide too narrow, and both limits too hopeful. In our tests the limits were up to 0.7 eV too hopeful in main-group oxides and nitrides, and the gaps fell shortest in salts, while those of titanates and a tantalate were about right. The chemical potentials are bounded by the crystal's competing phases, calculated in our DFT code with r²SCAN at 0 K, and by O₂ at 1000 K and 1 bar, with free energies from CODATA and the NIST-JANAF tables. Any lower form of its own formula is ignored.", "The remaining notes are on the crystal's structure and ground state.", "In a wide-gap oxide of Ti, V, Nb, Ta, Mo or W, the gap in r²SCAN is typically 0 to 15% below the measured edge of absorption, by our tests."], "caution": "Some of these results are doubtful; see the notes after them.", "structure": {"cell": {"a": 7.06, "b": 7.089, "c": 8.819, "alpha": 103.73, "beta": 89.93, "gamma": 114.7}, "sites": [["Cs", "1a", 0, 0, 0], ["Cs", "1a", 0.311, 0.6888, 1.0077], ["Cs", "1a", 0.6946, 0.318, 1.0157], ["Li", "1a", 0.0445, 0.6405, 0.3747], ["Ti", "1a", -0.0431, 0.3567, 0.6179], ["Ti", "1a", 0.2035, 0.0981, 0.6194], ["Ti", "1a", 0.285, 0.3971, 0.3735], ["Ti", "1a", 0.449, 0.8498, 0.6183], ["Ti", "1a", 0.5464, 0.145, 0.3906], ["Ti", "1a", 0.7107, 0.6037, 0.6191], ["Ti", "1a", 0.803, 0.8811, 0.3741], ["O", "1a", 0.0545, 0.1639, 0.4429], ["O", "1a", 0.1521, 0.4391, 0.2325], ["O", "1a", 0.0967, 0.272, 0.752], ["O", "1a", 0.2063, 0.5736, 0.5653], ["O", "1a", 0.3134, 0.9241, 0.4522], ["O", "1a", 0.3347, 1.0096, 0.7559], ["O", "1a", 0.3989, 0.2137, 0.2563], ["O", "1a", 0.4502, 0.3349, 0.5756], ["O", "1a", 0.5532, 0.6628, 0.4389], ["O", "1a", 0.6023, 0.7772, 0.7509], ["O", "1a", 0.6567, 0.9834, 0.2566], ["O", "1a", 0.6967, 0.0887, 0.5751], ["O", "1a", 0.7976, 0.4111, 0.4523], ["O", "1a", 0.8911, 0.7357, 0.233], ["O", "1a", 0.8667, 0.5418, 0.7556], ["O", "1a", 0.9388, 0.8413, 0.565]], "relaxed_in": "r²SCAN", "starting_structure": "a guess, made by putting other elements into another crystal's structure, and relaxing or resizing it with learned potentials"}, "values": {"host_band_gap_eV": 4.56, "p_type_limit_above_valence_band_eV": null, "n_type_limit_below_conduction_band_eV": 0.0, "growth_for_these_limits": "the best for each doping", "are_only_lower_bounds": true}, "ground_state": {"method": "r²SCAN", "program": "our DFT code", "energy_above_hull_meV_per_atom": 0, "magnetic_order": "none"}, "notes_on_the_results": {"notes": ["The limits are from vacancies of Cs, Li, Ti and O; interstitial Cs, Li, Ti and O; the antisites O on Cs, O on Li, O on Ti, Cs on O, Li on O, Ti on O, Ti on Cs, Ti on Li and Li on Ti. Of the sites of Ti and O, only three each were calculated. Net charges are in brackets, with any spin. With its electrons paired, each is taken at its usual charges, or, if it has none, at growing charges of both signs, up to one that is too great for it, and beyond 4 only as far as its ions' full charges lead. Unpaired electrons are tried where one of those states has a level for them. A listed state needn't be the defect's stable one anywhere in the gap, and at a high charge may include carriers that the host traps beside it. The supercell has 81 atoms, and its images lie 10.3 Å apart. There, at one mean-value k-point, away from Γ, VASP relaxed 164 defect structures with PBEsol, and then, with r²SCAN, each defect's best at each charge that it held. A relaxation stops, often at its first step in the second functional, once it is predicted to gain under 4 meV more in the first or 8 meV in the second, and that gain is counted. One that runs out of steps may have up to 50 meV left. The size correction (after Kumagai and Oba) uses a static permittivity of 9 to 55 by axis.", "p-type limit: not settled, since a calculation gave no energy for Ti on Cs (3+), which might pin first. The structures that did settle put it at 2.18 eV or more, counted from the valence-band top into the gap. With the Fermi level at that value, Ti on Li (3+) costs nothing. This is with chemical potentials, counted from the elements at 0 K, of −2.25 eV for Cs, −2.94 eV for Li, −8.05 eV for Ti and −1.10 eV for O, in equilibrium with O₂ gas at 1000 K and 1 bar, solid Li₂TiO₃ from the Materials Project and solid Cs₂Ti₂O₅ (structure by analogy). The limit depends on how stable solid Cs₂Ti₂O₅ really is, for which only a predicted structure was used.", "In that growth, with the Fermi level at the valence-band top, the formation energies, in the order in which the donors would pin it, are −6.53 eV for Ti on Li (3+), −1.57 eV for interstitial Li (+), −8.82 eV for Ti on O (6+), −2.92 eV for the O vacancy (2+), −3.55 eV for Li on O (3+), −4.28 eV for interstitial Ti (4+), −3.07 eV for Cs on O (3+), −0.37 eV for interstitial Cs (+), −1.44 eV for Ti on O (5+, spin 1/2), −0.42 eV for Li on O (2+, spin 1/2), 0.40 eV for Ti on O (4+), 0.88 eV for O on Li (3+), 0.61 eV for Cs on O (2+, spin 1/2), 1.15 eV for O on Cs (3+), 1.30 eV for O on Li (2+, spin 1/2), 1.46 eV for O on Cs (2+, spin 1/2), 2.60 eV for Ti on O (3+, spin 1/2), 2.47 eV for O on Li (+), 2.86 eV for O on Cs (+), 2.92 eV for Li on O (+), 6.20 eV for Ti on O (2+), 4.09 eV for Cs on O (+) and 9.87 eV for Ti on O (+, spin 1/2). For interstitial Ti (3+), a lower form of Ti on O (2+) and a lower form of Ti on O (4+) there is only a rough estimate from PBEsol, by which each would pin the Fermi level later. Ti on Li (3+) has 6 O at 1.87 to 2.12 Å, where Li had 6 O at 2.05 to 2.28 Å.", "n-type limit: 0.00 eV, counted from the conduction-band bottom into the gap. With the Fermi level there, Li on Ti (3−) costs nothing. By HSE06's edges that is too near the edge to tell whether n-type doping is hindered. This is in the growth that favours n-type doping most, with chemical potentials, counted from the elements at 0 K, of −0.61 eV for Cs, −1.50 eV for Li, −1.11 eV for Ti and −4.53 eV for O, in equilibrium with solid Cs₂Ti₄O₉ from the Materials Project, solid Cs₂Ti₂O₅ (structure by analogy) and solid Ti₂O₃ from the Materials Project. The limit depends on how stable solid Cs₂Ti₂O₅ really is, for which only a predicted structure was used.", "In that growth, with the Fermi level at the conduction-band bottom, the formation energies, in the order in which the acceptors would pin it, are −0.01 eV for Li on Ti (3−), 0.19 eV for the Cs vacancy (−), 0.98 eV for the Ti vacancy (4−), 1.24 eV for O on Cs (3−), 0.42 eV for the Li vacancy (−), 0.91 eV for interstitial O (2−), 2.75 eV for O on Ti (6−), 2.27 eV for O on Li (3−), 5.39 eV for O on Ti (5−, spin 1/2), 4.06 eV for the Ti vacancy (3−, spin 1/2), 2.89 eV for Ti on O (2−), 6.21 eV for O on Ti (4−), 4.14 eV for O on Cs (2−, spin 1/2), 4.21 eV for Li on Ti (2−, spin 1/2), 4.41 eV for O on Li (2−, spin 1/2), 8.21 eV for O on Ti (3−, spin 1/2), 3.08 eV for Ti on O (−, spin 1/2), 3.61 eV for interstitial O (−, spin 1/2), 4.95 eV for Cs on O (−), 5.51 eV for O on Cs (−), 11.08 eV for O on Ti (2−), 5.56 eV for O on Li (−) and 12.89 eV for O on Ti (−, spin 1/2). Li on Ti (3−) has 6 O at 2.06 to 2.30 Å, where Ti had 6 O at 1.88 to 2.12 Å.", "O on Ti (2+) and O on Ti (+) are left out, since each doesn't hold that charge here, and takes electrons from the valence band or from distant atoms. Cs on O (3−), Cs on O (2−), Li on O (−), Ti on O (4−) and Ti on O (3−) are left out, since each doesn't hold that charge here, and gives electrons to the conduction band or to distant atoms. Whether a defect holds a charge was tested only in PBEsol or r²SCAN, so a state that is left out might be held with the Fermi level between r²SCAN's band edge and HSE06's. The n-type limit lies beyond r²SCAN's own band edge, so such a state could pin the Fermi level sooner. One of the runs for O on Cs (3−) gave no usable energy, so a cheaper form may have been missed. A hole or an electron in a wide orbital that is made of a band's own states is taken to move with that band's edge from r²SCAN to HSE06. The formation energies above include that change, which is 2.23 eV for Cs on O (−) and 0.68 eV for Li on Ti (2−, spin 1/2).", "A self-trapped electron in the perfect crystal, which isn't counted here, costs nothing with the Fermi level 0.56 eV below the conduction-band bottom, so by this method it pins the Fermi level there first.", "The remaining notes are on the crystal's structure and ground state.", "The crystal's relaxation moved far from the starting structure."]}, "run_times": {"this_property": ["Our DFT code, r²SCAN single point (27 atoms, 24 k-points): 28 s on 4 vCPUs (Intel Xeon).", "Our DFT code, HSE06 single point with band energies (27 atoms, 18 k-points, bands at 4 k-points): 3.1 min on 16 vCPUs (Intel Xeon).", "Our DFT code, r²SCAN single point with band energies (27 atoms, 48 k-points, bands at 4 k-points): 10 s on 16 vCPUs (AMD EPYC).", "Our DFT code, r²SCAN DFPT Γ-point phonons, permittivity and Born charges with their ground state (27 atoms, 24 k-points, further k-points of its own for the field's response): 76 s on 16 vCPUs (AMD EPYC).", "pydefect, finite-size charge corrections, 205 runs: 2 to 6 s each on 4 vCPUs, summing to 12 min.", "Its runs, timed or not, include those on the perfect crystal, and any on an element, but not those behind its hull of competing phases."]}}